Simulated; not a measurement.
{"step": "Al(C2H5)3Cl* + TiCl3* → Al(C2H5)2Cl* + Ti(C2H5)Cl3*", "face": "γ-TiAl(110)", "about": "Part of a network of reactions for the thermal atomic layer deposition of TiAl on itself. The slab was cut from the crystal at rev-vdW-DF2's lattice (a = 2.808, c = 4.064 Å), and is 8.4 Å thick, with its lowest 57% of atoms held and Al outermost. Its indices are those of the usual four-atom cell, whose a is √2 times that one. In rev-vdW-DF2 it had the lowest surface energy, by only 1 to 3%, of 8 endings of 5 low-index faces that aren't polar, each in its smallest cell, at chemical potentials midway between those of the film's equilibria with its two neighbouring solids. In rev-vdW-DF2's tests of this slab with Cl, CO and an adatom, a finer k-mesh than the energies' moved an energy of adsorption by up to 0.02 eV (1.3%), a wider cell (where the site was the same) by 0.02 eV (1.4%), and more held layers by 0.09 eV (6.0%), where the percentages are of those energies' mean size. The film is taken to be this form of the crystal, though it may grow in another, or be amorphous. The clean slab has no moment in rev-vdW-DF2, but r²SCAN+rVV10 has a magnetic state that is 5 meV an atom lower, which isn't used.", "method": "Plane-wave PAW DFT in our DFT code. rev-vdW-DF2 made the structures and vibrations, from starts that learned potentials proposed, and r²SCAN+rVV10, optB88-vdW and RPBE are single points on those structures. optB88-vdW is close kin to rev-vdW-DF2, so their agreement shows little, and RPBE has no dispersion, so it binds large fragments too weakly. A star marks what is adsorbed. Each fragment is alone in its cell on a clean face, where a film that grows is crowded and rough. Energies are electronic, with no zero-point energy unless they say so. The slab is Al64Ti48, with its lowest 64 atoms held, in a cell of 1.83 nm² by 30 Å, with a dipole correction. Its k-mesh is 2×2 shifted for structures and 2×2 shifted for energies, which are extrapolated from a Gaussian smearing of 0.2 eV. Each energy had a search for lower electronic states. rev-vdW-DF2's also tested for a magnet, and the other methods have spin only where it found one. Wavenumbers are with the slab held still, so by the reduced mass the stretch of a bond to one of its atoms is too low, by up to about half where that atom is much the lighter. Reactants and products are each at their lowest found, and apart, from runs that aren't among those timed here. Atoms count as bonded within 1.22 times the sum of their covalent radii plus 0.1 Å, and hollows of different stacking aren't told apart.", "search": "The learned potential PET-MAD began 18 scans and 40 guesses with the bonds half made, and refined the lowest, which it also tried at 24 other places. Another learned potential climbed from 32 copies of the lowest tops. DFT tried 5 of the lowest paths, and a lower one may exist. Moves between sites and conformers are taken to be faster than the step. One calculator jumped between all these structures, which is the likely cause of any warning on its trajectory's energy.", "known_errors": ["Against 15 barriers of small molecules on Ru, Rh, Ir and NiAl, derived from measurements (three are those of functionals that match molecular beams, one of them RPBE), the mean absolute error was 0.41 eV (46% of the mean size) in rev-vdW-DF2, 0.50 (55%) in r²SCAN+rVV10, 0.35 (39%) in optB88-vdW and 0.16 (18%) in RPBE. On average rev-vdW-DF2 put the 7 from the gas 0.56 eV (77%) too low, the 5 splittings on the surface 0.29 eV (31%) too low and the 3 recombinations 0.28 eV (22%) too high. In rev-vdW-DF2, 29 differences between them of over 0.2 eV (0.87 on average) were 58% off, and 86% had the right sign. So rev-vdW-DF2 missed our pass mark (0.2 eV and 25%, with differences under 50% off and 85% right in sign). RPBE met it. Trends between faces are barely tested. No measured case had a halogen, a precursor or a large ligand, or was on Mo or a silicide.", "In all 26 whole reactions that were checked against tabulated enthalpies (of metal halides, carbonyls and RuO₄), all four methods put the way from the gaseous precursor to the film too far uphill, by a mean 1.6 to 1.9 eV a molecule (47% to 57% of the mean size). Their spread doesn't show this error, and how it's shared among the steps is unknown.", "A random 162 steps were searched again on PET-MAD alone, about three times as hard and from another seed. In rev-vdW-DF2 its top was over 0.1 eV lower (about 14% of a typical barrier) in 24, and that much higher in 11. Only 10 of the lower ones were converged saddles that lead to the products, and those were at most 0.5 eV lower.", "As a test of the program alone, VASP made r²SCAN+rVV10 single points on the same structures for 1099 steps of smaller fragments without spin. Its barriers differed from our DFT code's by a mean 0.004 eV (0.6% of their mean size), and by at most 0.03."], "outcome": "The top is a saddle that was converged on DFT's forces, with a negative curvature along its mode. DFT relaxations from its two sides gave the structures before and after it. Those could stop at 0.05 eV/Å, so either may be a shelf and no true minimum.", "top_above_the_reactants_eV": {"r²SCAN+rVV10": 0.35, "optB88-vdW": 0.34, "RPBE": 0.72}, "reaction_energy_eV": {"rev-vdW-DF2": -0.86, "r²SCAN+rVV10": -1.06, "optB88-vdW": -0.71, "RPBE": -0.36, "range": "0.70 eV, 94% of their mean size (0.35 eV without RPBE)", "signs": "agree"}, "rates": {"about": "By transition-state theory, at kT/h over the highest in free energy of the top and the two sides, with no tunnelling, diffusion or count of equivalent paths. Where two fragments meet, a constant is per site, and is to be multiplied by both coverages. The adsorbate's atoms vibrate harmonically on a rigid slab, with imaginary modes and those under 50 cm⁻¹ raised to that, which understates the entropy of what is loosely bound.", "°C": [200, 300, 400], "forward": {"rev-vdW-DF2_zero_point_change_to_the_top_eV": -0.01, "rev-vdW-DF2_prefactor_over_the_top_at_300_°C_per_s": "3.2e+12", "log10_rate_constant_per_s": {"rev-vdW-DF2": [9.2, 9.8, 10.2], "r²SCAN+rVV10": [8.9, 9.6, 10.1], "optB88-vdW": [9.0, 9.6, 10.1], "RPBE": [5.0, 6.3, 7.3], "range": [4.2, 3.5, 2.9], "range_without_RPBE": [0.3, 0.2, 0.1]}}, "backward": {"rev-vdW-DF2_zero_point_change_to_the_top_eV": -0.04, "rev-vdW-DF2_prefactor_over_the_top_at_300_°C_per_s": "2.2e+14", "log10_rate_constant_per_s": {"rev-vdW-DF2": [2.1, 4.3, 5.8], "r²SCAN+rVV10": [-0.3, 2.3, 4.1], "optB88-vdW": [3.5, 5.5, 6.8], "RPBE": [3.2, 5.2, 6.6], "range": [3.8, 3.2, 2.7], "range_without_RPBE": [3.8, 3.2, 2.7]}}}, "in_rev-vdW-DF2": {"apart": {"Al(C2H5)3Cl*": "C to 1 Al; Cl to 1 Al", "TiCl3*": "Ti to 4 Al and 1 Ti; Cl to 1 Al (×3)", "Al(C2H5)2Cl*": "Al to 4 Al and 1 Ti; C to 1 Al; Cl to 1 Al", "Ti(C2H5)Cl3*": "Ti to 4 Al and 1 Ti; C to 1 Al; Cl to 1 Al (×3)"}, "along_the_path": {"before": {"eV_against_the_top_on_the_structures_mesh": -0.22, "parting_Al1–C16_Å": 2.02, "forming_C16–Ti24_Å": 4.39, "bonded": "Cl to 1 Al (×4); Ti to 4 Al and 1 Ti"}, "top": {"eV_against_the_top_on_the_structures_mesh": 0.0, "parting_Al1–C16_Å": 2.18, "forming_C16–Ti24_Å": 3.51, "bonded": "C to 1 Al; Cl to 1 Al (×4); Ti to 4 Al and 1 Ti"}, "after": {"eV_against_the_top_on_the_structures_mesh": -0.51, "parting_Al1–C16_Å": 3.87, "forming_C16–Ti24_Å": 2.32, "bonded": "C to 1 Al; Cl to 1 Al (×4); Ti to 4 Al and 1 Ti"}}, "at_the_top": {"bonds_to_the_slab_Å": {"C16–Al(s)": [2.36], "Cl23–Al(s)": [2.44], "Ti24–Ti(s)": [2.67], "Ti24–Al(s)": [2.84, 2.91, 2.94, 2.98], "Cl25–Al(s)": [2.35], "Cl26–Al(s)": [2.41], "Cl27–Al(s)": [2.67]}, "own_bonds_Å": {"Al1–C2": 1.97, "C2–C5": 1.53, "Al1–C9": 1.99, "C9–C12": 1.54, "Al1–C16": 2.18, "C16–C19": 1.52, "Al1–Cl23": 2.36, "Ti24–Cl25": 2.44, "Ti24–Cl26": 2.4, "Ti24–Cl27": 2.31}, "bader_charge_e": -1.92, "bader_charges_e": {"Al1": 2.25, "C2": -0.65, "C5": 0.04, "C9": -0.66, "C12": 0.03, "C16": -0.8, "C19": 0.01, "Cl23": -0.88, "Ti24": 1.14, "Cl25": -0.76, "Cl26": -0.75, "Cl27": -0.69}, "work_function_eV": {"clean": 4.27, "with_it": 4.55}, "d_band_centre_of_the_bonded_atoms_when_clean_eV": 1.13, "largest_move_of_a_slab_atom_Å": 0.24, "wavenumbers_cm-1": "252i 8 29 45 50 60 62 65 73 82 90 99 106 112 118 122 131 135 157 162 167 171 184 190 201 218 233 242 258 275 284 290 326 353 508 559 598 624 634 762 880 896 903 931 940 985 988 998 1055 1125 1168 1180 1204 1219 1330 1362 1366 1369 1383 1397 1425 1439 1445 1450 1455 1459 2841 2862 2891 2896 2902 2911 2920 2931 2937 2964 2970 2980 2985 2993 3074", "structure_Å": "Al1 0.00 0.00 3.57; C2 0.73 0.16 5.39; H3 0.63 -0.83 5.86; H4 0.03 0.81 5.95; C5 2.16 0.68 5.58; H6 2.29 1.69 5.16; H7 2.90 0.03 5.08; H8 2.45 0.74 6.64; C9 -1.94 -0.38 3.35; H10 -2.44 0.24 4.11; H11 -2.33 0.01 2.39; C12 -2.36 -1.85 3.52; H13 -1.91 -2.49 2.75; H14 -2.03 -2.25 4.50; H15 -3.45 -1.98 3.47; C16 0.50 1.78 2.40; H17 0.16 1.09 1.60; H18 1.54 1.71 2.75; C19 -0.44 2.81 3.01; H20 -0.17 3.85 2.74; H21 -0.45 2.77 4.11; H22 -1.48 2.64 2.67; Cl23 1.18 -1.80 2.60; Ti24 3.54 3.28 1.50; Cl25 5.71 3.87 2.42; Cl26 3.86 1.07 2.40; Cl27 2.56 5.14 2.48; Al(s) 1.00 2.42 0.18; Al(s) 1.02 -2.31 0.22; Ti(s) 3.39 3.28 -1.17; Al(s) 3.49 5.84 0.07; Al(s) 3.31 0.75 0.08; Al(s) 5.81 4.25 0.11"}}, "notes": ["Whatever has over nine atoms other than H is in a wider cell than the rest. Each energy is taken against its own cell's clean slab."], "doubts": ["Some of these results are doubtful; see the notes after them."], "notes_on_the_results": {"doubts": ["TiCl3* has a moment, but r²SCAN+rVV10 would make the whole slab a magnet. So that method ran without spin, and its energy includes rev-vdW-DF2's change with spin, of -0.01 eV.", "TiCl3* has a moment in RPBE that differs from rev-vdW-DF2's by over 2 μB, so that energy may include the slab's own magnetism."]}, "run_times": ["a search for a fragment's poses with the learned potential PET-MAD (135 atoms): 1,259 s on 16 vCPUs (AMD EPYC).", "a search for a step's saddles with the learned potential PET-MAD (139 atoms): 3,574 s on 16 vCPUs (AMD EPYC).", "rev-vdW-DF2 search for a saddle and its ends in our DFT code, with the learned potential PET-MAD choosing the steps, 2 runs (139 atoms): 2,118 to 8,713 s each on 16 vCPUs (AMD EPYC, Intel Xeon).", "rev-vdW-DF2 relaxation of a slab in our DFT code (112 atoms): 58 s on 16 vCPUs (AMD EPYC).", "rev-vdW-DF2 single point on a slab in our DFT code, with a search for lower electronic states, 3 runs (112 to 139 atoms): 33 to 1,889 s each on 16 vCPUs (AMD EPYC, Intel Xeon).", "r²SCAN+rVV10 single point on a slab in our DFT code, with a search for lower electronic states, 2 runs (112 to 139 atoms): 129 to 563 s each on 16 vCPUs (AMD EPYC, Intel Xeon).", "optB88-vdW single point on a slab in our DFT code, with a search for lower electronic states, 2 runs (112 to 139 atoms): 51 to 93 s each on 16 vCPUs (AMD EPYC, Intel Xeon).", "RPBE single point on a slab in our DFT code, with a search for lower electronic states, 2 runs (112 to 139 atoms): 49 to 94 s each on 16 vCPUs (AMD EPYC, Intel Xeon).", "searches for saddles and their ends with a learned potential, and not DFT (139 atoms): 25 s on one shared H100.", "rev-vdW-DF2 force constants of an adsorbate by finite differences in our DFT code, 5 runs (139 atoms): 978 to 1,581 s each on 16 vCPUs (AMD EPYC, Intel Xeon)."]}